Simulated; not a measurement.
{"formula": "ScZn2", "space_group": "P6_3/mmc", "property": "plasma frequency and Fermi velocity", "method": {"name": "r²SCAN", "program": "The DFT code and BoltzTraP2 26.3.1", "known_error": "In our tests on 28 metals, its plasma frequencies missed the measured ones by 13% in the median and were mostly too high, most of all in the magnets Fe and FeSn, at 1.7 and 2.6 times the measured."}, "notes": ["BoltzTraP2 interpolated the bands from 1440 irreducible k-points. The sums over the Fermi surface are at 300 K, without spin–orbit coupling. The plasma frequency is Drude's, unscreened. All electrons are taken to have one mean free path λ, which isn't calculated. Correlations that make electrons heavier are left out.", "The remaining notes are on the crystal's structure and ground state.", "A real form can lie above another if it is made at high pressure or temperature. DFT can also misrank two forms, as r²SCAN puts rutile above anatase, and hcp Co above bcc."], "structure": {"cell": {"a": 5.217, "c": 8.409}, "sites": [["Sc", "4f", "1/3", "2/3", 0.0617], ["Zn", "2a", 0, 0, 0], ["Zn", "6h", 0.8291, 0.6582, 0.25]], "relaxed_in": "r²SCAN", "starting_structure": "a calculated one from the Materials Project"}, "values": {"plasma_frequency_eV": 3.23, "rms_fermi_velocity_1e5_m_per_s": 2.9, "resistivity_times_mean_free_path_1e-16_ohm_m2": 14.8, "lowest_plasma_frequency_eV": 2.79, "highest_plasma_frequency_eV": 3.43, "resistivity_times_mean_free_path_along_best_axis_1e-16_ohm_m2": 13.7, "resistivity_times_mean_free_path_along_worst_axis_1e-16_ohm_m2": 17.9}, "ground_state": {"method": "r²SCAN", "program": "dft", "energy_above_hull_meV_per_atom": 18, "magnetic_order": "none"}, "notes_on_the_results": {"notes": ["The plasma frequency is 3.43 eV in the ab plane and 2.79 along c, with a root mean square of 3.23.", "The resistivity times λ is 13.7 × 10⁻¹⁶ Ω m² in the ab plane and 17.9 along c, with a harmonic mean of 14.8.", "The remaining notes are on the crystal's structure and ground state.", "The crystal lies 18 meV per atom above another structure of this formula, one built by analogy with a form of LuZn₂, in space group P6/mmm."]}, "run_times": {"this_property": ["r²SCAN single point with band energies (12 atoms, 320 k-points, bands at 48 k-points): 18 s on 4 vCPUs (AMD EPYC).", "r²SCAN single point with band energies, 8 runs (12 atoms, 320 k-points): from 6 s (bands at 105 k-points) to 45 s (bands at 1,440 k-points) on 16 vCPUs (AMD EPYC), summing to 2.2 min.", "BoltzTraP2, band interpolation and Boltzmann transport, 5 runs (12 atoms, 11 bands): from 4 s (48 irreducible k-points) to 20 s (1,440 irreducible k-points) on 4 vCPUs (AMD EPYC), summing to 44 s.", "Together these used 40 vCPU-minutes."]}}